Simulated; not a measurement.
{"formula": "Fr2HgPo2", "space_group": "C2/m", "property": "orbital make-up of the electronic states", "method": {"name": "r²SCAN+rVV10, with Löwdin's projections of the states", "program": "our DFT code", "known_error": "In our tests on 61 crystals, our DFT code and VASP agreed within 0.05 eV on a centre and 1 point on a share nine times in ten, but another choice of orbitals often changes a share by 10 to 60% of itself, and typically moves a centre by 0.1 eV, or by 0.3 for an early metal's d and 0.7 for a metal's p."}, "notes": ["Our DFT code projects the states on free atoms' orbitals, made orthogonal by Löwdin's method, and our own script averages over energy, so counts and shares are approximate.", "A shell's centre is the mean energy of the middle 80% of its filled states, over all its element's atoms, and its marks are the means around their 10% and 90% points. Its count includes its share of the bonds, so a formally empty shell has one too.", "Energies are from the valence-band top, and states are counted down to −17 eV. A shell may have gaps between its marks, so its centre is a mean and needn't be a level. Weight in a distant band can pull a mark far out, and the centre too.", "The shares of the highest filled and the lowest empty state are means over any states that are degenerate with them. Those within 0.3 eV can differ, since a flatter band nearby can outweigh that state.", "These states are calculated without spin–orbit coupling, which would split Hg 5d and Po 6p.", "The remaining notes are on the crystal's structure and ground state.", "Nearly all the compounds of Fr and Po from which the hull is built are copies of like elements' compounds, so a missing competing phase is likelier than usual.", "Without spin–orbit coupling, the gap in r²SCAN+rVV10 of a compound of Pb, Bi or Po can be far wider than the real one, as it is in PbTe and Bi₂Te₃.", "With spin–orbit coupling a gap in r²SCAN+rVV10 is usually too narrow, so it needn't be nearer the real one than the gap without."], "caution": "Some of these results are doubtful; see the notes after them.", "structure": {"cell": {"a": 16.672, "b": 6.241, "c": 5.166, "beta": 106.86}, "sites": [["Fr", "4i", 0.3533, 0, 0.118], ["Hg", "2a", 0, 0, 0], ["Po", "4i", 0.1487, 0, 0.3925]], "relaxed_in": "r²SCAN+rVV10", "starting_structure": "a guess, made by putting other elements into another crystal's structure, with its cell estimated from like compounds, by learned potentials and a fit to DFT's volumes"}, "values": {"filled_shells": {"Hg 5d": {"electrons_per_atom": 9.9, "centre_eV": -7.01, "lower_mark_eV": -7.3, "upper_mark_eV": -6.8}, "Po 6p": {"electrons_per_atom": 5.0, "centre_eV": -1.1, "lower_mark_eV": -3.3, "upper_mark_eV": -0.4}}, "shares_within_0.3_eV_of_the_valence_band_top_percent": {"Po 6p": 94, "Hg 5d": 1, "the rest": 5}, "shares_within_0.3_eV_of_the_conduction_band_bottom_percent": {"Po 6p": 33, "Hg 5d": 3, "the rest": 64}, "shares_of_the_highest_filled_state_percent": {"Po 6p": 96, "Hg 5d": 1, "the rest": 3}, "shares_of_the_lowest_empty_state_percent": {"Po 6p": 27, "Hg 5d": 3, "the rest": 71}}, "ground_state": {"method": "r²SCAN+rVV10", "program": "our DFT code", "energy_above_hull_meV_per_atom": 24, "magnetic_order": "none"}, "notes_on_the_results": {"notes": ["The rest of the states lies in shells that aren't named, such as most elements' outer s, or in no orbital, as between the atoms. At the conduction-band bottom it is so large that the named shells are a poor description. Most metals' empty p shells aren't projected on, so their neighbours' counts and shares take in part of that weight."]}, "run_times": {"this_property": ["Our DFT code, r²SCAN+rVV10 single point with density of states (5 atoms, 5×5×5 k-mesh, 1,100-point k-mesh for the density of states): 36 s on 16 vCPUs (Intel Xeon)."]}}